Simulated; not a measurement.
{"formula": "MgNi5Al6", "space_group": "Cmmm", "property": "electric field gradients and quadrupole couplings", "method": {"name": "r²SCAN", "program": "our DFT code", "known_error": "In our tests on 74 crystals, 83 quadrupole couplings of various elements lay typically 10% from the measured ones, and within 25% four times in five, though small ones can be far off."}, "notes": ["The gradients are for atoms at rest. Vzz is the tensor's principal value of largest size. A coupling is the size of eQVzz/h, for the isotope's tabulated quadrupole moment Q (Stone, IAEA, INDC(NDS)-0833, 2021). A site's number counts its element's sites in the structure's order."], "caution": "Some of these results are doubtful; see the notes after them.", "structure": {"cell": {"a": 4.105, "b": 12.344, "c": 5.933}, "sites": [["Mg", "2a", 0, 0, 0], ["Ni", "2d", 0, 0, 0.5], ["Ni", "4i", 0, 0.3373, 0], ["Ni", "4j", 0, 0.3347, 0.5], ["Al", "4l", 0, 0.5, 0.2725], ["Al", "8n", 0, 0.1744, 0.26]], "relaxed_in": "r²SCAN", "starting_structure": "a calculated one from the Alexandria database"}, "values": {"sites": {"Mg": {"Vzz_1e21_V_per_m2": 0.1, "asymmetry": 0.16, "isotope": "25Mg", "quadrupole_coupling_size_MHz": 0.466, "highest_NQR_line_MHz": 0.139}, "Ni1": {"Vzz_1e21_V_per_m2": null}, "Ni2": {"Vzz_1e21_V_per_m2": null}, "Ni3": {"Vzz_1e21_V_per_m2": 0.53, "asymmetry": 0.32, "isotope": "61Ni", "quadrupole_coupling_size_MHz": 2.07, "highest_NQR_line_MHz": 1.05}, "Al1": {"Vzz_1e21_V_per_m2": -0.3, "asymmetry": 0.52, "Vzz_axis": "along b", "isotope": "27Al", "quadrupole_coupling_size_MHz": 1.06, "highest_NQR_line_MHz": 0.304}, "Al2": {"Vzz_1e21_V_per_m2": 0.3, "asymmetry": 0.61, "Vzz_axis": "along its bonds to Mg and Ni", "isotope": "27Al", "quadrupole_coupling_size_MHz": 1.06, "highest_NQR_line_MHz": 0.299}}}, "ground_state": {"method": "r²SCAN", "program": "our DFT code", "energy_above_hull_meV_per_atom": 103, "magnetic_order": "none"}, "notes_on_the_results": {"notes": ["In 10²¹ V/m², Vzz comes out as −0.22 (asymmetry 0.21) at Ni1 and −0.17 (asymmetry 0.78) at Ni2. That isn't given as a value, since it changes much with the k-points.", "At Al2, a coarser mesh of k-points changes the gradient by 7%.", "By Löwdin's projections, Al1's p orbital along the axis of Vzz holds 0.87 electrons, and the two across it 0.88 each on average; Al2's p orbital along the axis of Vzz holds 0.84 electrons, and the two across it 0.84 each on average. These counts move charge from anions to cations, so they compare only between sites with like neighbours, and to about 0.03 electron. In our tests an imbalance of under 0.2 electron followed the gradient poorly.", "The gradient at Ni3 is less sure than the known error says. In our repeats of gradients over 0.3 × 10²¹ V/m² that passed our other checks, our DFT code's and VASP's sizes differed by over a quarter at 17 of 48 sites of Ni and 12 of 44 of Ir, against 4% of all others.", "At Mg and Ni3, a coarser mesh of k-points may change the gradient by up to a quarter, or by 0.04 × 10²¹ V/m² where it is small."]}, "run_times": {"this_property": ["Our DFT code, r²SCAN single point with electric field gradients (12 atoms, 1,280 k-points): 11 s on 16 vCPUs (AMD EPYC).", "Our DFT code, r²SCAN single point with electric field gradients (12 atoms, 576 k-points): 33 s on 4 vCPUs (Intel Xeon).", "Our DFT code, r²SCAN single point (12 atoms, 576 k-points): 46 s on 4 vCPUs (Intel Xeon).", "Together these used 8.2 vCPU-minutes."]}}